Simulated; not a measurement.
{"formula": "BaSc2O(BO3)2", "space_group": "R32", "property": "lattice thermal conductivity", "of": {"temperature_K": 300}, "method": {"name": "harmonic phonons by finite displacements in r²SCAN", "program": "Our DFT code for the forces and phonopy 4.13 for the interpolation, with our own scripts for the force constants and sums", "known_error": "In our tests of r²SCAN, 11 of 136 crystals with a measured structure had an imaginary mode, and in 7 crystals whose lowest mode was at 20i to 73i cm⁻¹, VASP's lay within 9 cm⁻¹ of it."}, "notes": ["Wavevectors q are in the reciprocal axes of the conventional cell.", "The remaining notes are on the crystal's structure and ground state.", "The gap in r²SCAN is typically 20 to 30% too narrow, by our tests."], "values": {"conductivity_W_per_m_K": null}, "structure": {"cell": {"a": 5.264, "c": 26.595}, "sites": [["Ba", "3a", 0, 0, 0], ["Sc", "6c", 0, 0, 0.4289], ["B", "6c", 0, 0, 0.27], ["O", "3b", 0, 0, 0.5], ["O", "18f", 0.0475, 0.441, 0.9379]], "relaxed_in": "r²SCAN", "starting_structure": "a calculated one from the Open Quantum Materials Database"}, "ground_state": {"method": "r²SCAN", "program": "our DFT code", "energy_above_hull_meV_per_atom": 137, "magnetic_order": "none"}, "notes_on_the_results": {"notes": ["No conductivity was calculated, since the Boltzmann equation needs every phonon to be real.", "There are imaginary modes at 2 of the 4 wavevectors that were calculated. The lowest calculated mode is 35i cm⁻¹ at q = (0, 1/2, 1). It has 43% of its kinetic energy on O, 43% on Ba and 12% on Sc, and moves the atoms mostly perpendicular to c. O moves furthest. So the crystal would distort at 0 K, unless zero-point motion prevents it. Heat can make such a structure stable, which harmonic phonons can't show."]}, "run_times": {"this_property": ["Our DFT code, r²SCAN single point (12 atoms, 128 k-points): 15 s on 4 vCPUs (Intel Xeon).", "Our DFT code, r²SCAN single point, 58 runs: from 6 s (12 atoms, 128 k-points) to 29 s (24 atoms, 64 k-points) on 16 vCPUs, summing to 13 min.", "Our DFT code, r²SCAN DFPT permittivity and Born charges with their ground state (12 atoms, 49 k-points, further k-points of its own for the field's response): 13 s on 16 vCPUs (AMD EPYC).", "phonopy, phonon spectrum and thermal properties from given force constants (12 atoms): 8 s on 4 vCPUs (Intel Xeon).", "phonopy, phonon density of states from given force constants (12 atoms): 3 s on 4 vCPUs (AMD EPYC).", "Together these used 3.5 vCPU-hours."]}}